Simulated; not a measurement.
{"formula": "YMg2Rh", "space_group": "Cmcm", "property": "electric field gradients and quadrupole couplings", "method": {"name": "r²SCAN", "program": "dft", "known_error": "In our tests on 74 crystals, 83 quadrupole couplings of various elements lay typically 10% from the measured ones, and within 25% four times in five, though small ones can be far off."}, "notes": ["The gradients are for atoms at rest. Vzz is the tensor's principal value of largest size. A coupling is the size of eQVzz/h, for the isotope's tabulated quadrupole moment Q (Stone, IAEA, INDC(NDS)-0833, 2021)."], "caution": "Some of these results are doubtful; see the notes after them.", "values": {"sites": {"Y": {"Vzz_1e21_V_per_m2": 7.39, "asymmetry": 0.61}, "Mg": {"Vzz_1e21_V_per_m2": -1.19, "asymmetry": 0.89, "Vzz_axis": "along c", "isotope": "25Mg", "quadrupole_coupling_size_MHz": 5.72, "highest_NQR_line_MHz": 1.54}, "Rh": {"Vzz_1e21_V_per_m2": -6.11, "asymmetry": 0.98}}}, "structure": {"cell": {"a": 4.085, "b": 9.999, "c": 8.377}, "sites": [["Y", "4c", 0, 0.0628, 0.25], ["Mg", "8f", 0, 0.3464, 0.0564], ["Rh", "4c", 0, 0.766, 0.25]], "relaxed_in": "r²SCAN", "starting_structure": "a calculated one from the Alexandria database"}, "ground_state": {"method": "r²SCAN", "program": "dft", "energy_above_hull_meV_per_atom": 22, "magnetic_order": "none"}, "notes_on_the_results": {"notes": ["At Y and Rh, a coarser mesh of k-points may change the gradient by up to a quarter, or by 0.04 × 10²¹ V/m² where it is small.", "Where the asymmetry is near 1, Vzz's sign and axis say little."]}, "run_times": {"this_property": ["r²SCAN single point with electric field gradients, 2 runs (8 atoms): 9 s (1,152 k-points) and 16 s (2,520 k-points) on 16 vCPUs (AMD EPYC)."]}}